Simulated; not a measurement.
{"formula": "CaNi2B", "space_group": "P6_222", "property": "optical response and colour of a metal", "method": {"name": "r²SCAN", "program": "dft", "known_error": "In our tests on 21 metals, its reflectance near 633 nm missed the measured one by 4 percentage points in the median, but by 19 to 28 in copper, TiN and AuAl₂, and in an earlier test by 38 in VN."}, "notes": ["The spectrum is that of independent particles, without local fields or spin–orbit coupling. The free electrons' damping isn't calculated, but taken as 0.1 eV. The transitions between bands are smeared by 0.1 eV, and their lifetimes, which would smooth peaks and dips, are left out.", "A reflectance is a flat surface's at normal incidence, and the colour is that of its mirror reflection in daylight. They and ε are means over polarisations. The film is free-standing and has that mean ε, and the sunlight is AM1.5G. The sphere is far smaller than the wavelength, and a value for a range is a mean over photon energy.", "The lowest plasmon is taken as the first energy at which ε₁ rises through zero with an ε₂ under 2, or under 5 if that zero is sharp. The strongest peak of energy loss can lie far higher. Over 8 eV ε₁ often grazes zero, so the plasmon can be many eV wide, and another zero could have counted. Its energy hasn't been tested against measurement."], "structure": {"cell": {"a": 5.288, "c": 6.543}, "sites": [["Ca", "3c", 0.5, 0, 0], ["Ni", "6i", 0.1339, 0.2678, 0], ["B", "3d", 0.5, 0, 0.5]], "relaxed_in": "r²SCAN", "starting_structure": "a calculated one from the Alexandria database"}, "values": {"unscreened_plasma_energy_of_free_electrons_eV": 2.57, "least_unscreened_plasma_energy_over_polarisations_eV": 2.32, "polarisation_of_plasmon_and_onset": "along c", "lowest_plasmon_eV": 11.28, "interband_onset_eV": null, "reflectance_percent": {"450 nm": 53, "550 nm": 58, "633 nm": 60, "650 nm": 61}, "permittivity_at_633_nm": {"ε1": -6.6, "ε2": 18}, "interband_ε2": {"0.5 eV": 67, "0.75 eV": 36, "1 eV": 42, "1.25 eV": 43, "1.5 eV": 28, "2 eV": 18, "3 eV": 9.0, "5 eV": 5.3}, "plasmonic_quality_−ε1/ε2_at_633_nm": 0.36, "colour_CIELAB": {"L*": 80, "a*": 1, "b*": 4, "C*": 4}, "sunlight_absorbed_by_an_opaque_piece_percent": 39, "daylight_through_a_10_nm_film_percent": 27, "width_of_hyperbolic_range_eV": 0.0, "absorption_of_a_small_sphere_in_water_um2_per_um3": {"400 to 700 nm": 20, "700 to 1350 nm": 4.5}, "mean_interband_ε2_from_800_to_2500_nm": 40}, "ground_state": {"method": "r²SCAN", "program": "dft", "energy_above_hull_meV_per_atom": 83, "magnetic_order": "none"}, "notes_on_the_results": {"notes": ["The free electrons' plasma energy is 2.57 eV (2.3 across c and 3.0 along c). The plasmon is given for light polarised along c, where the crystal conducts best. That polarisation's ε₁ first rises through zero at 4.09 eV, but with an ε₂ of 6.2 that is too damped to count as a plasmon. The lowest zero that is sharp, or has little loss, is the plasmon at 11.28 eV.", "Up to 8 eV, the mean ε₂ of the transitions between bands has a local peak of 4.5 at 7.5 eV. For light polarised along c, the ε₂ of the transitions between bands is already over 1 at 0.3 eV, the lowest energy that is looked at, so no onset is given. A clear window, in which it stays under 1 just above the plasmon, is looked for only where the plasmon lies under 5 eV.", "At 633 nm, depending on the polarisation, it reflects 63% across c and 55% along c, a contrast of 8 points.", "The absorption of a small sphere of it in water has no strong, clear peak between 0.5 and 5 eV, but rises to 80 μm² per μm³ by 5 eV. The sphere's plasmon needs ε₁ near −3.5 and a small ε₂.", "From 6.16 eV to 7.52 eV, ε₁ is negative for one polarisation and positive for another, and that is the widest of several such stretches. But to count as hyperbolic it has to be larger in size than ε₂ in both, and no such range is 0.05 eV wide. Within that stretch it comes nearest at 6.40 eV, where ε is −0.68 + 3.8i across c and 0.90 + 3.6i along c."]}, "run_times": {"this_property": ["r²SCAN single point with independent-particle optics (12 atoms, 448 k-points, 170 bands, k·p interpolation between the k-points): 2.2 min on 4 vCPUs (Intel Xeon)."]}}